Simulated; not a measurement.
{"formula": "FrCaP", "space_group": "P4/nmm", "property": "spin–orbit splittings at the band edges", "method": {"name": "r²SCAN with spin–orbit coupling", "program": "dft", "known_error": "In our tests on 11 semiconductors with no atom heavier than tellurium, r²SCAN's split-off energies were typically 5% under the measured ones (in Carrier and Wei, arXiv:cond-mat/0403409), while its gaps are usually too narrow, and its spin splittings have had only one test against measurement (Sakano et al., arXiv:1205.3005)."}, "notes": ["The bands, and so the gap, were made self-consistent with spin–orbit coupling, with no atom moved.", "The crystal has an inversion, which with time reversal keeps every level twofold, so no band's spins are split.", "Coordinates of k are in the reciprocal axes of the conventional cell.", "The remaining notes are on the crystal's structure and ground state.", "Nearly all the compounds of Fr from which the hull is built are copies of like elements' compounds, so a missing competing phase is likelier than usual.", "The gap in r²SCAN+rVV10 is typically 20 to 30% too narrow, by our tests."], "structure": {"origin_choice": 2, "cell": {"a": 5.067, "c": 8.199}, "sites": [["Fr", "2c", 0.25, 0.25, 0.3732], ["Ca", "2a", 0.75, 0.25, 0], ["P", "2c", 0.25, 0.25, 0.83]], "relaxed_in": "r²SCAN+rVV10", "starting_structure": "a guess, made by putting other elements into another crystal's structure, with its cell estimated from like compounds, by learned potentials and a fit to DFT's volumes"}, "values": {"r²SCAN_gap_without_the_coupling_eV": 1.85, "r²SCAN_gap_with_the_coupling_eV": 1.84, "valence_top_at": "near k = (0.45, 0.45, 0)", "conduction_bottom_at": "Γ", "valence_spin_splitting_meV": 0, "valence_spin_splitting_coefficient_α_eV_Å": 0, "conduction_spin_splitting_meV": 0, "conduction_spin_splitting_coefficient_α_eV_Å": 0}, "ground_state": {"method": "r²SCAN+rVV10", "program": "dft", "energy_above_hull_meV_per_atom": 0, "magnetic_order": "none"}, "notes_on_the_results": {"notes": ["Without the coupling, neither edge is a threefold level that lies clear of the other bands, so no split-off energy is given."]}, "run_times": {"this_property": ["r²SCAN single point, 2 runs (6 atoms): 4 s (75 k-points) and 7 s (192 k-points) on 4 vCPUs (Intel Xeon).", "r²SCAN single point with band energies, 2 runs (6 atoms, 75 k-points): 4 s (bands at 6 k-points) and 7 s (bands at 39 k-points) on 4 vCPUs (Intel Xeon).", "r²SCAN+SOC single point with band energies (6 atoms, 75 k-points, with a search for the band edges over many further k-points): 39 s on 16 vCPUs (AMD EPYC).", "Together these used 12 vCPU-minutes."]}}